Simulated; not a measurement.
{"formula": "GdTl", "space_group": "P4/mmm", "property": "surface energy and work function", "of": {"face": "(1 0 0)", "termination": "half a plane of Gd, with Tl at 1.74 Å beneath it as cut"}, "method": {"name": "r²SCAN on a slab", "program": "dft", "known_error": "In our r²SCAN tests on four faces of Fe and Ni, work functions were 0.25 to 1.0 eV too low, and Fe's mean surface energy matched measurement; other magnets' are untested."}, "notes": ["The slab was started in the crystal's magnetic order, and no other was tried at the face.", "The surface stress is rough: in our test on one face of a metal, it went from 0.8 to 1.9 N/m with the mesh and the thickness.", "The moments are sizes, for each element's outermost atoms, however deep those lie. Each is within a sphere whose radius is about 0.4 of its atom's shortest bond, so a change in that bond at the face changes the value by that alone.", "The cut leaves half of one plane on each side, and a face that ends in a whole plane can have very different values.", "The cut breaks 25.4 Gd–Tl (3.34 Å), 6.3 Gd–Gd (3.48 Å) and 6.3 Tl–Tl (3.48 Å) bonds per nm², for the two new faces together.", "The slab is bare and stoichiometric. A learned potential (PET-OMat, with Tb for Gd) chose its cut and starting positions, from which r²SCAN relaxed it. A reconstruction may have been missed, and no other thickness was tried.", "The values leave out spin–orbit coupling.", "The remaining notes are on the crystal's structure and ground state.", "r²SCAN can choose the wrong magnetic order in a metal."], "caution": "The crystal's structure or ground state is in some doubt; see the notes after the results.", "values": {"surface_energy_J_per_m2": 1.11, "work_function_eV": 3.17, "tensile_surface_stress_averaged_over_directions_N_per_m": 0.1, "outer_atoms_move_out_from_slab_middle_A": {"Gd": -0.25}, "moment_within_spheres_of_topmost_atoms_μB": {"Gd": 7.55}, "their_moment_within_spheres_in_the_crystal_μB": {"Gd": 7.45}}, "structure": {"cell": {"a": 3.482, "c": 4.523}, "sites": [["Gd", "1a", 0, 0, 0], ["Tl", "1d", 0.5, 0.5, 0.5]], "relaxed_in": "r²SCAN", "starting_structure": "a calculated one from the Materials Project", "slab": {"atoms": 24, "thickness_A": 10.4, "surface_cell": {"a": 3.48, "b": 18.09, "gamma": 90.0}}}, "ground_state": {"method": "r²SCAN", "program": "dft", "energy_above_hull_meV_per_atom": 0, "magnetic_order": "antiferromagnetic"}, "notes_on_the_results": {"notes": ["Another cut of this face gives 1.09 J/m², as the mean of its two sides.", "The remaining notes are on the crystal's structure and ground state.", "The crystal's relaxation began in space group Pm-3m with 2 atoms in the primitive cell, and didn't keep that symmetry.", "Learned potentials relaxed some other structures of this formula and put them higher, and DFT didn't calculate them, so one may still be lower."]}, "run_times": {"this_property": ["The learned potential PET-OMat, first guess at the structure, which DFT may not use (4 atoms): 9 s on 4 vCPUs (AMD EPYC).", "The learned potential PET-OMat, screening and relaxations of candidate slabs, 4 runs (at most 96 atoms): from 15 s (1 face) to 59 s (12 faces) on 16 vCPUs, summing to 1.9 min.", "r²SCAN relaxation in a fixed cell (16 atoms, 44 k-points, spin-polarised, cell with vacuum, 5 steps): 66 s on 16 vCPUs (Intel Xeon).", "r²SCAN single point (16 atoms, 80 k-points, spin-polarised, cell with vacuum): 4 s on one H100 GPU.", "r²SCAN single point (4 atoms, 1,920 k-points, spin-polarised): 45 s on 4 vCPUs (Intel Xeon 6975P-C).", "r²SCAN relaxation in a fixed cell, 4 runs (spin-polarised, cell with vacuum): from 33 s (8 atoms, 121 k-points, 4 steps) to 2.5 min (24 atoms, 22 k-points, 5 steps) on 16 vCPUs, summing to 4.5 min.", "r²SCAN single point, 3 runs (spin-polarised): from 25 s (4 atoms, 2,048 k-points) to 75 s (8 atoms, 256 k-points, cell with vacuum) on 4 vCPUs (Intel Xeon), summing to 2.2 min.", "r²SCAN single point, 5 runs (spin-polarised): from 18 s (8 atoms, 912 k-points) to 2.4 min (24 atoms, 48 k-points, cell with vacuum) on 16 vCPUs, summing to 4.2 min.", "Together these used 3.4 vCPU-hours and 4 s of an H100.", "These runs were for 5 cuts of its faces together."]}}